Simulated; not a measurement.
{"formula": "K3LiTe2", "space_group": "Ibam", "property": "Bader charges", "method": {"name": "r²SCAN+rVV10, with Bader's analysis of the density", "program": "our DFT code", "known_error": "In our tests on over 100 crystals, our DFT code's and VASP's mean charges of an element differed by 0.01 e in the median, and by about 0.3 e at most, in perchlorates, where our DFT code's match a calculation with all the electrons."}, "notes": ["A Bader charge is not an oxidation state: in a salt it's usually smaller, and in an alloy it also counts how the atoms share the space.", "Our own script averages the atoms' charges, and gives any maximum of the density on a bond between two like atoms of a non-metal or metalloid to those atoms.", "The values leave out spin–orbit coupling.", "The remaining notes are on the crystal's structure and ground state.", "The gap in r²SCAN+rVV10 is typically 20 to 30% too narrow, by our tests.", "With spin–orbit coupling a gap in r²SCAN+rVV10 is usually too narrow, so it needn't be nearer the real one than the gap without."], "values": {"mean_charges_e": {"K": 0.77, "Li": 0.88, "Te": -1.6}, "mean_basin_volumes_Å3": {"K": 25.2, "Li": 4.3, "Te": 67.6}}, "structure": {"cell": {"a": 8.283, "b": 15.058, "c": 7.042}, "sites": [["K", "4a", 0, 0, 0.25], ["K", "8j", 0.19, 0.3267, 0], ["Li", "4b", 0.5, 0, 0.25], ["Te", "8j", 0.2051, 0.6044, 0]], "relaxed_in": "r²SCAN+rVV10", "starting_structure": "a calculated one from the Alexandria database"}, "ground_state": {"method": "r²SCAN+rVV10", "program": "our DFT code", "energy_above_hull_meV_per_atom": 54, "magnetic_order": "none"}, "run_times": {"this_property": ["Our DFT code, r²SCAN+rVV10 single point with Bader charges (12 atoms, 96 k-points): 47 s on 4 vCPUs (Intel Xeon)."]}}